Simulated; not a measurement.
{"series": "H₂ splitting across Si–H in amorphous films", "what_changes": "the film", "about": "These values are gathered from the members' own records, and the series may have further members that aren't given here. A pair of members is compared in the methods that have both. The methods disagree on it if two put it in opposite orders, each by more than any stated margin, and it's otherwise too close to tell if one is within that margin. Signs are counted likewise. A percentage is null where the mean size is within the margin. Agreement between methods doesn't show that they're right.", "quantities": [{"quantity": "the lowest top over the free gas, in eV", "methods_and_checks": ["Plane-wave PAW DFT in VASP 6.6.1, at Γ, in periodic amorphous cells with no surface, which a learned potential quenched or annealed and DFT relaxed. The learned potential PET-MAD searched the bonds, and r²SCAN+rVV10 repeated a few. The other methods are single points at its structures. A molecule H–Y splits across a bond M–X, to give M–Y and X–H. It reacts, with no second one to help it, and energies have no zero-point term. A top is a path's highest saddle, and its barrier counts from the lowest minimum found before it, inside the film. A lowest value is among the few bonds that DFT repeated, and a typical one is a mean over about three near the potential's median. Energies over the free gas include the strain of making room in a cell of fixed volume, which a surface would spare, and which can outweigh the bonds' own energies in a dense film or for a large molecule. At a metal, Y usually ends among several cations, of which M is only one and needn't be the nearest, so a film's different bonds can give much the same products. In a silicate X may have no second Si, so that the reaction there cuts no bridge between two Si. These reactions missed our thin check against measurements: the lowest energies of reaction were about 1.1 eV (530%) too low, the measured ones lay between our lowest and typical ones, and one of three orders was wrong. In small molecules all four functionals put such tops about 0.2 eV (15%) under CCSD(T)'s, so their agreement doesn't bound the error. A typical value is also unsure by about 0.2 eV (11 to 27%), from the choice of bonds. In films with a metal, a harder search moved values by up to 0.4 eV (about half their size), and a large molecule's typical ones by far more."], "members": [{"member": "hydrogenated amorphous silicon carbide (SiC:H) with 42% H", "r²SCAN+rVV10": 2.26, "r²SCAN": 2.37, "rev-vdW-DF2": 2.26, "PBE0-D3(BJ)": 2.28}, {"member": "hydrogenated amorphous silicon carbonitride (SiCN:H) with 21% H", "r²SCAN+rVV10": 2.16, "r²SCAN": 2.28, "rev-vdW-DF2": 2.11, "PBE0-D3(BJ)": 2.11}, {"member": "hydrogenated amorphous silicon carbonitride (SiCN:H) with 39% H", "r²SCAN+rVV10": 1.8, "r²SCAN": 1.9, "rev-vdW-DF2": 1.71, "PBE0-D3(BJ)": 1.69}, {"member": "hydrogenated amorphous silicon nitride (SiN:H) with 20% H", "r²SCAN+rVV10": 1.7, "r²SCAN": 1.79, "rev-vdW-DF2": 1.78, "PBE0-D3(BJ)": 1.6}, {"member": "hydrogenated amorphous silicon, with 10% H", "note": "The path's stretches weren't all joined by saddles' own descents, so it may have a further hump.", "r²SCAN+rVV10": 1.89, "r²SCAN": 2.0, "rev-vdW-DF2": 1.78, "PBE0-D3(BJ)": 1.86}, {"member": "silicon-rich hydrogenated amorphous silicon nitride (SiN:H) with 13% H", "r²SCAN+rVV10": 1.8, "r²SCAN": 1.91, "rev-vdW-DF2": 1.83, "PBE0-D3(BJ)": 1.77}], "agreement": {"margin": 0.1, "all methods": {"on_each_member's_sign": {"agree": 6, "disagree": 0}, "on_each_pair's_order": {"agree": 8, "disagree": 0, "too_close_to_tell": 7}}, "r²SCAN against r²SCAN+rVV10": {"on_each_member's_sign": {"agree": 6, "disagree": 0}, "on_each_pair's_order": {"agree": 9, "disagree": 0, "too_close_to_tell": 6}, "mean_difference": 0.107, "mean_absolute_difference_as_percent_of_the_mean_size": 5.5, "mean_absolute_difference_in_changes_between_members_as_percent_of_their_mean_size": 4.5}, "rev-vdW-DF2 against r²SCAN+rVV10": {"on_each_member's_sign": {"agree": 6, "disagree": 0}, "on_each_pair's_order": {"agree": 8, "disagree": 0, "too_close_to_tell": 7}, "mean_difference": -0.0233, "mean_absolute_difference_as_percent_of_the_mean_size": 3.1, "mean_absolute_difference_in_changes_between_members_as_percent_of_their_mean_size": 34.3}, "PBE0-D3(BJ) against r²SCAN+rVV10": {"on_each_member's_sign": {"agree": 6, "disagree": 0}, "on_each_pair's_order": {"agree": 9, "disagree": 0, "too_close_to_tell": 6}, "mean_difference": -0.05, "mean_absolute_difference_as_percent_of_the_mean_size": 2.9, "mean_absolute_difference_in_changes_between_members_as_percent_of_their_mean_size": 22.2}}}, {"quantity": "the barrier at the bond with the lowest top, in eV", "methods_and_checks": ["Plane-wave PAW DFT in VASP 6.6.1, at Γ, in periodic amorphous cells with no surface, which a learned potential quenched or annealed and DFT relaxed. The learned potential PET-MAD searched the bonds, and r²SCAN+rVV10 repeated a few. The other methods are single points at its structures. A molecule H–Y splits across a bond M–X, to give M–Y and X–H. It reacts, with no second one to help it, and energies have no zero-point term. A top is a path's highest saddle, and its barrier counts from the lowest minimum found before it, inside the film. A lowest value is among the few bonds that DFT repeated, and a typical one is a mean over about three near the potential's median. Energies over the free gas include the strain of making room in a cell of fixed volume, which a surface would spare, and which can outweigh the bonds' own energies in a dense film or for a large molecule. At a metal, Y usually ends among several cations, of which M is only one and needn't be the nearest, so a film's different bonds can give much the same products. In a silicate X may have no second Si, so that the reaction there cuts no bridge between two Si. These reactions missed our thin check against measurements: the lowest energies of reaction were about 1.1 eV (530%) too low, the measured ones lay between our lowest and typical ones, and one of three orders was wrong. In small molecules all four functionals put such tops about 0.2 eV (15%) under CCSD(T)'s, so their agreement doesn't bound the error. A typical value is also unsure by about 0.2 eV (11 to 27%), from the choice of bonds. In films with a metal, a harder search moved values by up to 0.4 eV (about half their size), and a large molecule's typical ones by far more."], "members": [{"member": "hydrogenated amorphous silicon carbide (SiC:H) with 42% H", "r²SCAN+rVV10": 2.29, "r²SCAN": 2.3, "rev-vdW-DF2": 2.27, "PBE0-D3(BJ)": 2.35}, {"member": "hydrogenated amorphous silicon carbonitride (SiCN:H) with 21% H", "r²SCAN+rVV10": 2.3, "r²SCAN": 2.32, "rev-vdW-DF2": 2.29, "PBE0-D3(BJ)": 2.28}, {"member": "hydrogenated amorphous silicon carbonitride (SiCN:H) with 39% H", "r²SCAN+rVV10": 1.6, "r²SCAN": 1.61, "rev-vdW-DF2": 1.48, "PBE0-D3(BJ)": 1.55}, {"member": "hydrogenated amorphous silicon nitride (SiN:H) with 20% H", "r²SCAN+rVV10": 1.86, "r²SCAN": 1.86, "rev-vdW-DF2": 1.97, "PBE0-D3(BJ)": 1.8}, {"member": "hydrogenated amorphous silicon, with 10% H", "note": "The path's stretches weren't all joined by saddles' own descents, so it may have a further hump.", "r²SCAN+rVV10": 2.02, "r²SCAN": 2.04, "rev-vdW-DF2": 1.94, "PBE0-D3(BJ)": 2.03}, {"member": "silicon-rich hydrogenated amorphous silicon nitride (SiN:H) with 13% H", "r²SCAN+rVV10": 1.9, "r²SCAN": 1.91, "rev-vdW-DF2": 1.95, "PBE0-D3(BJ)": 1.92}], "agreement": {"margin": 0.1, "all methods": {"on_each_member's_sign": {"agree": 6, "disagree": 0}, "on_each_pair's_order": {"agree": 11, "disagree": 0, "too_close_to_tell": 4}}, "r²SCAN against r²SCAN+rVV10": {"on_each_member's_sign": {"agree": 6, "disagree": 0}, "on_each_pair's_order": {"agree": 13, "disagree": 0, "too_close_to_tell": 2}, "mean_difference": 0.0117, "mean_absolute_difference_as_percent_of_the_mean_size": 0.6, "mean_absolute_difference_in_changes_between_members_as_percent_of_their_mean_size": 2.6}, "rev-vdW-DF2 against r²SCAN+rVV10": {"on_each_member's_sign": {"agree": 6, "disagree": 0}, "on_each_pair's_order": {"agree": 11, "disagree": 0, "too_close_to_tell": 4}, "mean_difference": -0.0117, "mean_absolute_difference_as_percent_of_the_mean_size": 3.3, "mean_absolute_difference_in_changes_between_members_as_percent_of_their_mean_size": 31.6}, "PBE0-D3(BJ) against r²SCAN+rVV10": {"on_each_member's_sign": {"agree": 6, "disagree": 0}, "on_each_pair's_order": {"agree": 13, "disagree": 0, "too_close_to_tell": 2}, "mean_difference": -0.00667, "mean_absolute_difference_as_percent_of_the_mean_size": 1.8, "mean_absolute_difference_in_changes_between_members_as_percent_of_their_mean_size": 17.1}}}, {"quantity": "the lowest energy of reaction, in eV", "methods_and_checks": ["Plane-wave PAW DFT in VASP 6.6.1, at Γ, in periodic amorphous cells with no surface, which a learned potential quenched or annealed and DFT relaxed. The learned potential PET-MAD searched the bonds, and r²SCAN+rVV10 repeated a few. The other methods are single points at its structures. A molecule H–Y splits across a bond M–X, to give M–Y and X–H. It reacts, with no second one to help it, and energies have no zero-point term. A top is a path's highest saddle, and its barrier counts from the lowest minimum found before it, inside the film. A lowest value is among the few bonds that DFT repeated, and a typical one is a mean over about three near the potential's median. Energies over the free gas include the strain of making room in a cell of fixed volume, which a surface would spare, and which can outweigh the bonds' own energies in a dense film or for a large molecule. At a metal, Y usually ends among several cations, of which M is only one and needn't be the nearest, so a film's different bonds can give much the same products. In a silicate X may have no second Si, so that the reaction there cuts no bridge between two Si. These reactions missed our thin check against measurements: the lowest energies of reaction were about 1.1 eV (530%) too low, the measured ones lay between our lowest and typical ones, and one of three orders was wrong. In small molecules all four functionals put such tops about 0.2 eV (15%) under CCSD(T)'s, so their agreement doesn't bound the error. A typical value is also unsure by about 0.2 eV (11 to 27%), from the choice of bonds. In films with a metal, a harder search moved values by up to 0.4 eV (about half their size), and a large molecule's typical ones by far more."], "members": [{"member": "hydrogenated amorphous silicon carbide (SiC:H) with 42% H", "note": "This is an exchange, so its energy is only that of the film's ending in another form.", "r²SCAN+rVV10": 0.0, "r²SCAN": 0.0, "rev-vdW-DF2": 0.0, "PBE0-D3(BJ)": 0.0}, {"member": "hydrogenated amorphous silicon carbonitride (SiCN:H) with 21% H", "note": "This is an exchange, so its energy is only that of the film's ending in another form.", "r²SCAN+rVV10": 0.0, "r²SCAN": 0.0, "rev-vdW-DF2": 0.0, "PBE0-D3(BJ)": 0.0}, {"member": "hydrogenated amorphous silicon carbonitride (SiCN:H) with 39% H", "note": "This is an exchange, so its energy is only that of the film's ending in another form.", "r²SCAN+rVV10": -0.41, "r²SCAN": -0.39, "rev-vdW-DF2": -0.45, "PBE0-D3(BJ)": -0.38}, {"member": "hydrogenated amorphous silicon nitride (SiN:H) with 20% H", "note": "This is an exchange, so its energy is only that of the film's ending in another form.", "r²SCAN+rVV10": 0.0, "r²SCAN": 0.0, "rev-vdW-DF2": 0.0, "PBE0-D3(BJ)": 0.0}, {"member": "hydrogenated amorphous silicon, with 10% H", "note": "This is an exchange, so its energy is only that of the film's ending in another form.", "r²SCAN+rVV10": 0.0, "r²SCAN": 0.0, "rev-vdW-DF2": 0.0, "PBE0-D3(BJ)": 0.0}, {"member": "silicon-rich hydrogenated amorphous silicon nitride (SiN:H) with 13% H", "note": "This is an exchange, so its energy is only that of the film's ending in another form.", "r²SCAN+rVV10": 0.0, "r²SCAN": 0.0, "rev-vdW-DF2": 0.0, "PBE0-D3(BJ)": 0.0}], "agreement": {"margin": 0.1, "all methods": {"on_each_member's_sign": {"agree": 1, "disagree": 0, "too_close_to_tell": 5}, "on_each_pair's_order": {"agree": 5, "disagree": 0, "too_close_to_tell": 10}}, "r²SCAN against r²SCAN+rVV10": {"on_each_member's_sign": {"agree": 1, "disagree": 0, "too_close_to_tell": 5}, "on_each_pair's_order": {"agree": 5, "disagree": 0, "too_close_to_tell": 10}, "mean_difference": 0.00333, "mean_absolute_difference_as_percent_of_the_mean_size": null, "mean_absolute_difference_in_changes_between_members_as_percent_of_their_mean_size": 4.9}, "rev-vdW-DF2 against r²SCAN+rVV10": {"on_each_member's_sign": {"agree": 1, "disagree": 0, "too_close_to_tell": 5}, "on_each_pair's_order": {"agree": 5, "disagree": 0, "too_close_to_tell": 10}, "mean_difference": -0.00667, "mean_absolute_difference_as_percent_of_the_mean_size": null, "mean_absolute_difference_in_changes_between_members_as_percent_of_their_mean_size": 9.8}, "PBE0-D3(BJ) against r²SCAN+rVV10": {"on_each_member's_sign": {"agree": 1, "disagree": 0, "too_close_to_tell": 5}, "on_each_pair's_order": {"agree": 5, "disagree": 0, "too_close_to_tell": 10}, "mean_difference": 0.005, "mean_absolute_difference_as_percent_of_the_mean_size": null, "mean_absolute_difference_in_changes_between_members_as_percent_of_their_mean_size": 7.3}}}, {"quantity": "a typical top over the free gas, in eV", "methods_and_checks": ["Plane-wave PAW DFT in VASP 6.6.1, at Γ, in periodic amorphous cells with no surface, which a learned potential quenched or annealed and DFT relaxed. The learned potential PET-MAD searched the bonds, and r²SCAN+rVV10 repeated a few. The other methods are single points at its structures. A molecule H–Y splits across a bond M–X, to give M–Y and X–H. It reacts, with no second one to help it, and energies have no zero-point term. A top is a path's highest saddle, and its barrier counts from the lowest minimum found before it, inside the film. A lowest value is among the few bonds that DFT repeated, and a typical one is a mean over about three near the potential's median. Energies over the free gas include the strain of making room in a cell of fixed volume, which a surface would spare, and which can outweigh the bonds' own energies in a dense film or for a large molecule. At a metal, Y usually ends among several cations, of which M is only one and needn't be the nearest, so a film's different bonds can give much the same products. In a silicate X may have no second Si, so that the reaction there cuts no bridge between two Si. These reactions missed our thin check against measurements: the lowest energies of reaction were about 1.1 eV (530%) too low, the measured ones lay between our lowest and typical ones, and one of three orders was wrong. In small molecules all four functionals put such tops about 0.2 eV (15%) under CCSD(T)'s, so their agreement doesn't bound the error. A typical value is also unsure by about 0.2 eV (11 to 27%), from the choice of bonds. In films with a metal, a harder search moved values by up to 0.4 eV (about half their size), and a large molecule's typical ones by far more."], "members": [{"member": "hydrogenated amorphous silicon carbide (SiC:H) with 42% H", "note": "It's over 3 bonds.", "r²SCAN+rVV10": 2.68, "r²SCAN": 2.78, "rev-vdW-DF2": 2.69, "PBE0-D3(BJ)": 2.64}, {"member": "hydrogenated amorphous silicon carbonitride (SiCN:H) with 21% H", "note": "It's over 3 bonds.", "r²SCAN+rVV10": 2.49, "r²SCAN": 2.6, "rev-vdW-DF2": 2.49, "PBE0-D3(BJ)": 2.49}, {"member": "hydrogenated amorphous silicon carbonitride (SiCN:H) with 39% H", "note": "It's over 3 bonds.", "r²SCAN+rVV10": 2.51, "r²SCAN": 2.61, "rev-vdW-DF2": 2.49, "PBE0-D3(BJ)": 2.47}, {"member": "hydrogenated amorphous silicon nitride (SiN:H) with 20% H", "note": "It's over 3 bonds. A doubt at one of them: The path's stretches weren't all joined by saddles' own descents, so it may have a further hump.", "r²SCAN+rVV10": 2.6, "r²SCAN": 2.72, "rev-vdW-DF2": 2.58, "PBE0-D3(BJ)": 2.53}, {"member": "hydrogenated amorphous silicon, with 10% H", "note": "It's over 3 bonds.", "r²SCAN+rVV10": 2.45, "r²SCAN": 2.56, "rev-vdW-DF2": 2.39, "PBE0-D3(BJ)": 2.41}, {"member": "silicon-rich hydrogenated amorphous silicon nitride (SiN:H) with 13% H", "note": "It's over 3 bonds.", "r²SCAN+rVV10": 2.53, "r²SCAN": 2.65, "rev-vdW-DF2": 2.55, "PBE0-D3(BJ)": 2.47}], "agreement": {"margin": 0.1, "all methods": {"on_each_member's_sign": {"agree": 6, "disagree": 0}, "on_each_pair's_order": {"agree": 5, "disagree": 0, "too_close_to_tell": 10}}, "r²SCAN against r²SCAN+rVV10": {"on_each_member's_sign": {"agree": 6, "disagree": 0}, "on_each_pair's_order": {"agree": 6, "disagree": 0, "too_close_to_tell": 9}, "mean_difference": 0.11, "mean_absolute_difference_as_percent_of_the_mean_size": 4.3, "mean_absolute_difference_in_changes_between_members_as_percent_of_their_mean_size": null}, "rev-vdW-DF2 against r²SCAN+rVV10": {"on_each_member's_sign": {"agree": 6, "disagree": 0}, "on_each_pair's_order": {"agree": 5, "disagree": 0, "too_close_to_tell": 10}, "mean_difference": -0.0117, "mean_absolute_difference_as_percent_of_the_mean_size": 0.9, "mean_absolute_difference_in_changes_between_members_as_percent_of_their_mean_size": null}, "PBE0-D3(BJ) against r²SCAN+rVV10": {"on_each_member's_sign": {"agree": 6, "disagree": 0}, "on_each_pair's_order": {"agree": 5, "disagree": 0, "too_close_to_tell": 10}, "mean_difference": -0.0417, "mean_absolute_difference_as_percent_of_the_mean_size": 1.6, "mean_absolute_difference_in_changes_between_members_as_percent_of_their_mean_size": null}}}, {"quantity": "a typical barrier, in eV", "methods_and_checks": ["Plane-wave PAW DFT in VASP 6.6.1, at Γ, in periodic amorphous cells with no surface, which a learned potential quenched or annealed and DFT relaxed. The learned potential PET-MAD searched the bonds, and r²SCAN+rVV10 repeated a few. The other methods are single points at its structures. A molecule H–Y splits across a bond M–X, to give M–Y and X–H. It reacts, with no second one to help it, and energies have no zero-point term. A top is a path's highest saddle, and its barrier counts from the lowest minimum found before it, inside the film. A lowest value is among the few bonds that DFT repeated, and a typical one is a mean over about three near the potential's median. Energies over the free gas include the strain of making room in a cell of fixed volume, which a surface would spare, and which can outweigh the bonds' own energies in a dense film or for a large molecule. At a metal, Y usually ends among several cations, of which M is only one and needn't be the nearest, so a film's different bonds can give much the same products. In a silicate X may have no second Si, so that the reaction there cuts no bridge between two Si. These reactions missed our thin check against measurements: the lowest energies of reaction were about 1.1 eV (530%) too low, the measured ones lay between our lowest and typical ones, and one of three orders was wrong. In small molecules all four functionals put such tops about 0.2 eV (15%) under CCSD(T)'s, so their agreement doesn't bound the error. A typical value is also unsure by about 0.2 eV (11 to 27%), from the choice of bonds. In films with a metal, a harder search moved values by up to 0.4 eV (about half their size), and a large molecule's typical ones by far more."], "members": [{"member": "hydrogenated amorphous silicon carbide (SiC:H) with 42% H", "note": "It's over 3 bonds.", "r²SCAN+rVV10": 2.53, "r²SCAN": 2.54, "rev-vdW-DF2": 2.52, "PBE0-D3(BJ)": 2.56}, {"member": "hydrogenated amorphous silicon carbonitride (SiCN:H) with 21% H", "note": "It's over 3 bonds.", "r²SCAN+rVV10": 2.46, "r²SCAN": 2.47, "rev-vdW-DF2": 2.44, "PBE0-D3(BJ)": 2.51}, {"member": "hydrogenated amorphous silicon carbonitride (SiCN:H) with 39% H", "note": "It's over 3 bonds.", "r²SCAN+rVV10": 2.57, "r²SCAN": 2.59, "rev-vdW-DF2": 2.56, "PBE0-D3(BJ)": 2.58}, {"member": "hydrogenated amorphous silicon nitride (SiN:H) with 20% H", "note": "It's over 3 bonds. A doubt at one of them: The path's stretches weren't all joined by saddles' own descents, so it may have a further hump.", "r²SCAN+rVV10": 2.46, "r²SCAN": 2.46, "rev-vdW-DF2": 2.4, "PBE0-D3(BJ)": 2.45}, {"member": "hydrogenated amorphous silicon, with 10% H", "note": "It's over 3 bonds.", "r²SCAN+rVV10": 2.29, "r²SCAN": 2.3, "rev-vdW-DF2": 2.21, "PBE0-D3(BJ)": 2.36}, {"member": "silicon-rich hydrogenated amorphous silicon nitride (SiN:H) with 13% H", "note": "It's over 3 bonds.", "r²SCAN+rVV10": 2.41, "r²SCAN": 2.41, "rev-vdW-DF2": 2.39, "PBE0-D3(BJ)": 2.44}], "agreement": {"margin": 0.1, "all methods": {"on_each_member's_sign": {"agree": 6, "disagree": 0}, "on_each_pair's_order": {"agree": 6, "disagree": 0, "too_close_to_tell": 9}}, "r²SCAN against r²SCAN+rVV10": {"on_each_member's_sign": {"agree": 6, "disagree": 0}, "on_each_pair's_order": {"agree": 9, "disagree": 0, "too_close_to_tell": 6}, "mean_difference": 0.00833, "mean_absolute_difference_as_percent_of_the_mean_size": 0.3, "mean_absolute_difference_in_changes_between_members_as_percent_of_their_mean_size": 7.4}, "rev-vdW-DF2 against r²SCAN+rVV10": {"on_each_member's_sign": {"agree": 6, "disagree": 0}, "on_each_pair's_order": {"agree": 9, "disagree": 0, "too_close_to_tell": 6}, "mean_difference": -0.0333, "mean_absolute_difference_as_percent_of_the_mean_size": 1.4, "mean_absolute_difference_in_changes_between_members_as_percent_of_their_mean_size": 28.4}, "PBE0-D3(BJ) against r²SCAN+rVV10": {"on_each_member's_sign": {"agree": 6, "disagree": 0}, "on_each_pair's_order": {"agree": 6, "disagree": 0, "too_close_to_tell": 9}, "mean_difference": 0.03, "mean_absolute_difference_as_percent_of_the_mean_size": 1.4, "mean_absolute_difference_in_changes_between_members_as_percent_of_their_mean_size": 29.5}}}, {"quantity": "a typical energy of reaction, in eV", "methods_and_checks": ["Plane-wave PAW DFT in VASP 6.6.1, at Γ, in periodic amorphous cells with no surface, which a learned potential quenched or annealed and DFT relaxed. The learned potential PET-MAD searched the bonds, and r²SCAN+rVV10 repeated a few. The other methods are single points at its structures. A molecule H–Y splits across a bond M–X, to give M–Y and X–H. It reacts, with no second one to help it, and energies have no zero-point term. A top is a path's highest saddle, and its barrier counts from the lowest minimum found before it, inside the film. A lowest value is among the few bonds that DFT repeated, and a typical one is a mean over about three near the potential's median. Energies over the free gas include the strain of making room in a cell of fixed volume, which a surface would spare, and which can outweigh the bonds' own energies in a dense film or for a large molecule. At a metal, Y usually ends among several cations, of which M is only one and needn't be the nearest, so a film's different bonds can give much the same products. In a silicate X may have no second Si, so that the reaction there cuts no bridge between two Si. These reactions missed our thin check against measurements: the lowest energies of reaction were about 1.1 eV (530%) too low, the measured ones lay between our lowest and typical ones, and one of three orders was wrong. In small molecules all four functionals put such tops about 0.2 eV (15%) under CCSD(T)'s, so their agreement doesn't bound the error. A typical value is also unsure by about 0.2 eV (11 to 27%), from the choice of bonds. In films with a metal, a harder search moved values by up to 0.4 eV (about half their size), and a large molecule's typical ones by far more."], "members": [{"member": "hydrogenated amorphous silicon carbide (SiC:H) with 42% H", "note": "It's over 3 bonds. This is an exchange, so its energy is only that of the film's ending in another form.", "r²SCAN+rVV10": 0.0, "r²SCAN": 0.0, "rev-vdW-DF2": 0.0, "PBE0-D3(BJ)": 0.0}, {"member": "hydrogenated amorphous silicon carbonitride (SiCN:H) with 21% H", "note": "It's over 3 bonds. This is an exchange, so its energy is only that of the film's ending in another form.", "r²SCAN+rVV10": 0.0, "r²SCAN": 0.0, "rev-vdW-DF2": 0.0, "PBE0-D3(BJ)": 0.0}, {"member": "hydrogenated amorphous silicon carbonitride (SiCN:H) with 39% H", "note": "It's over 3 bonds. This is an exchange, so its energy is only that of the film's ending in another form.", "r²SCAN+rVV10": 0.0, "r²SCAN": 0.0, "rev-vdW-DF2": 0.0, "PBE0-D3(BJ)": 0.0}, {"member": "hydrogenated amorphous silicon nitride (SiN:H) with 20% H", "note": "It's over 3 bonds. This is an exchange, so its energy is only that of the film's ending in another form.", "r²SCAN+rVV10": 0.0, "r²SCAN": 0.0, "rev-vdW-DF2": 0.0, "PBE0-D3(BJ)": 0.0}, {"member": "hydrogenated amorphous silicon, with 10% H", "note": "It's over 3 bonds. This is an exchange, so its energy is only that of the film's ending in another form.", "r²SCAN+rVV10": 0.0, "r²SCAN": 0.0, "rev-vdW-DF2": 0.0, "PBE0-D3(BJ)": 0.0}, {"member": "silicon-rich hydrogenated amorphous silicon nitride (SiN:H) with 13% H", "note": "It's over 3 bonds. This is an exchange, so its energy is only that of the film's ending in another form.", "r²SCAN+rVV10": 0.0, "r²SCAN": 0.0, "rev-vdW-DF2": 0.0, "PBE0-D3(BJ)": 0.0}], "agreement": {"margin": 0.1, "all methods": {"on_each_member's_sign": {"agree": 0, "disagree": 0, "too_close_to_tell": 6}, "on_each_pair's_order": {"agree": 0, "disagree": 0, "too_close_to_tell": 15}}, "r²SCAN against r²SCAN+rVV10": {"on_each_member's_sign": {"agree": 0, "disagree": 0, "too_close_to_tell": 6}, "on_each_pair's_order": {"agree": 0, "disagree": 0, "too_close_to_tell": 15}, "mean_difference": 0.0, "mean_absolute_difference_as_percent_of_the_mean_size": null, "mean_absolute_difference_in_changes_between_members_as_percent_of_their_mean_size": null}, "rev-vdW-DF2 against r²SCAN+rVV10": {"on_each_member's_sign": {"agree": 0, "disagree": 0, "too_close_to_tell": 6}, "on_each_pair's_order": {"agree": 0, "disagree": 0, "too_close_to_tell": 15}, "mean_difference": 0.0, "mean_absolute_difference_as_percent_of_the_mean_size": null, "mean_absolute_difference_in_changes_between_members_as_percent_of_their_mean_size": null}, "PBE0-D3(BJ) against r²SCAN+rVV10": {"on_each_member's_sign": {"agree": 0, "disagree": 0, "too_close_to_tell": 6}, "on_each_pair's_order": {"agree": 0, "disagree": 0, "too_close_to_tell": 15}, "mean_difference": 0.0, "mean_absolute_difference_as_percent_of_the_mean_size": null, "mean_absolute_difference_in_changes_between_members_as_percent_of_their_mean_size": null}}}]}